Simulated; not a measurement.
{"formula": "BeZnSi2P4", "space_group": "I-4", "property": "point defect", "of": {"defect": "Be on Zn's site"}, "method": {"name": "HSE06 supercell at one k-point, with the atoms held where r²SCAN left them after a search in PBEsol, and corrected for its size", "program": "VASP 6.6.1, with our DFT code for the band gap and the permittivities, and pydefect 0.10.1 for the correction", "known_error": "This sort of defect wasn't checked systematically, but donors' levels deeper than 0.1 eV were 0.3 eV from measured ones on average, and anion vacancies' 0.5 eV."}, "notes": ["Charges from +2 to −2 were calculated, in a supercell of 48 atoms whose images lie 9.8 Å apart. There, at one mean-value k-point, away from Γ, VASP relaxed 14 defect structures with PBEsol, and then, with r²SCAN, the best at each charge that the defect held. A relaxation stops, often at its first step in the second functional, once it is predicted to gain under 4 meV more in the first or 8 meV in the second, and that gain is counted. One that runs out of steps may have up to 50 meV left. The size correction (after Kumagai and Oba) uses a static permittivity of 10.5 to 10.8 by axis.", "VASP then ran HSE06 on one of the defect's structures and on the perfect cell, with the atoms held. Those are the states that were stable in r²SCAN or might become so, and the hybrid hasn't tested any other charge. The valence-band top is the perfect cell's highest level, moved by r²SCAN's step from its k-point to the true top, and the gap of 2.0 eV is HSE06's by our DFT code.", "An electron that might trap itself beside it wasn't sought. Only the nearest neighbours are listed, so longer bonds may be left out.", "The remaining notes are on the crystal's structure and ground state.", "The gap in r²SCAN is typically 20 to 30% too narrow, by our tests."], "values": {"host_band_gap_eV": 1.97, "stable_charges": [0], "transition_levels": []}, "structure": {"cell": {"a": 5.242, "c": 10.356}, "sites": [["Be", "2a", 0, 0, 0], ["Zn", "2c", 0, 0.5, 0.25], ["Si", "2b", 0, 0, 0.5], ["Si", "2d", 0, 0.5, 0.75], ["P", "8g", 0.2372, 0.2519, 0.8803]], "relaxed_in": "r²SCAN", "starting_structure": "a calculated one from the Open Quantum Materials Database"}, "ground_state": {"method": "r²SCAN", "program": "our DFT code", "energy_above_hull_meV_per_atom": 10, "magnetic_order": "none"}, "notes_on_the_results": {"notes": ["The defect is neutral at every Fermi level, with no level found in the gap. No positive state was found to be stable in the gap. No negative state was found to be stable in the gap.", "Counting from the valence-band top, the study from r²SCAN's energies, in the same gap, has no level in the gap.", "At a charge of 0, it has 4 P at 2.21 Å, where Zn had 4 P at 2.34 Å."]}, "run_times": {"this_property": ["Our DFT code, r²SCAN single point (8 atoms, 75 k-points): 6 s on 4 vCPUs (AMD EPYC).", "Our DFT code, HSE06 single point with band energies (8 atoms, 75 k-points, bands at 4 k-points): 61 s on 16 vCPUs (AMD EPYC).", "Our DFT code, r²SCAN single point with band energies (8 atoms, 128 k-points, bands at 4 k-points): 9 s on 4 vCPUs (AMD EPYC).", "Our DFT code, r²SCAN DFPT Γ-point phonons, permittivity and Born charges with their ground state (8 atoms, 5×5×5 k-mesh, further k-points of its own for the field's response): 15 s on 16 vCPUs (AMD EPYC).", "pydefect, finite-size charge corrections, 11 runs: 2 to 3 s each on 4 vCPUs (AMD EPYC), summing to 29 s.", "Its runs, timed or not, include those on the perfect crystal, and the semilocal search for the defect's structures."]}}